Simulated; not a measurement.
{"formula": "FeAlW2O8", "space_group": "P-1", "property": "magnetic ground state among collinear orders", "method": {"name": "r²SCAN+U (U = 2.5 eV on Fe and 3 eV on W)", "program": "dft", "known_error": "On oxides and halides with a U in our tests, it told rightly whether a magnet has a net moment or is an antiferromagnet in 158 of 184, missed measured ordered moments by 0.3 μB on average, and gave an order to 10 of 11 that really have none. Its competing phases and elements may have used any of our builds. Put on one zero, their energies agreed within 0.13 meV per atom in nine of ten, but about one magnetic run in fifty ended in another state."}, "notes": ["The moments are spins alone, and a site's is that within a sphere whose radius is about 0.4 of its atom's shortest bond. That holds only a third to three quarters of a 4d or 5d ion's spin.", "A label such as W2 counts that element's sites, in the structure's order.", "The values with spin–orbit coupling rest on a further run, with no atom moved and the spins started along c. All the others leave it out.", "The gap in r²SCAN+U may be too narrow, but a U on Mo or W can also open a gap in a crystal that is really a metal.", "The magnetic orders were compared without spin–orbit coupling, which is strong on W, and can change which is lowest.", "With a U, an order of the d orbitals can distort a crystal far more than it really does."], "caution": "Some of these results are doubtful; see the notes after them.", "structure": {"cell": {"a": 5.024, "b": 5.481, "c": 9.075, "alpha": 89.91, "beta": 89.42, "gamma": 88.92}, "sites": [["Fe", "2i", 0.2389, 0.3471, 0.249], ["Al", "2i", 0.2458, 0.3412, 0.7486], ["W", "2i", 0.2553, 0.8311, 0.4993], ["W", "2i", 0.2577, 0.8322, 0.0006], ["O", "2i", 0.0719, 0.6328, 0.1409], ["O", "2i", 0.088, 0.1213, 0.1088], ["O", "2i", 0.0944, 0.1162, 0.6129], ["O", "2i", 0.0965, 0.6059, 0.636], ["O", "2i", 0.3978, 0.6137, 0.8667], ["O", "2i", 0.4163, 0.1227, 0.8806], ["O", "2i", 0.4225, 0.1235, 0.3857], ["O", "2i", 0.4272, 0.6376, 0.3613]], "relaxed_in": "r²SCAN+U (U = 2.5 eV on Fe and 3 eV on W)", "starting_structure": "a calculated one from the Materials Project"}, "values": {"magnetic_order": "antiferromagnetic", "kind_of_order_is_decided_in_this_method": true, "net_moment_μB_per_formula_unit": 0.0, "site_moments_μB": {"Fe": [3.87, -3.87], "W2": [0.36, -0.36], "W1": [0.38, -0.38], "O5": [0.07, -0.07], "O4": [0.08, -0.08], "O1": [0.06, -0.06], "O7": [0.06, -0.06], "O2": [0.07, -0.07]}, "with_spin_orbit": {"sizes_of_spin_moments_μB": {"Fe": 3.87, "W": 0.37}}, "without_it_on_the_same_k_points": {"sizes_of_spin_moments_μB": {"Fe": 3.87, "W": 0.37}}, "list_of_orders": [{"order": "spins opposed in all of the W–W pairs at 3.10 Å, all of the Fe–W pairs at 3.45 Å and all at 3.64 Å", "energy_meV_per_magnetic_atom": -93}, {"order": "spins opposed in all of the W–W pairs at 3.10 Å, all of the Fe–W pairs at 3.45 Å and none at 3.64 Å", "energy_meV_per_magnetic_atom": -91}, {"order": "Fe opposed to W (spins opposed in none of the W–W pairs at 3.10 Å, all of the Fe–W pairs at 3.45 Å and all at 3.64 Å)", "energy_meV_per_magnetic_atom": -88}, {"order": "the ground state's order (spins opposed in half of the W–W pairs at 3.10 Å, half of the Fe–W pairs at 3.45 Å and half at 3.64 Å)", "energy_meV_per_magnetic_atom": -72}, {"order": "parallel spins", "energy_meV_per_magnetic_atom": 0}]}, "ground_state": {"method": "r²SCAN+U", "program": "dft", "energy_above_hull_meV_per_atom": 74}, "notes_on_the_results": {"notes": ["By their coarse meshes of k-points, the list's energies can be several meV off.", "The crystal's relaxation began in space group P2/c with 24 atoms in the primitive cell, and didn't keep that symmetry.", "Spins are opposed in all of the W2–W2 pairs at 3.08 Å and in none of the W1–W1 pairs at 3.11 Å.", "This is the lowest state found from 22 collinear starts. The list's distances and energies, per Fe or W atom, are from rougher runs with fewer k-points, on the structure relaxed from parallel spins. With the two compared states relaxed and with the full k-points, this state lies 108 meV per Fe or W atom below parallel spins. The order that is lowest in the list was relaxed too, and ended clearly higher. The list leaves out further states, from −73 up.", "The electrons with a U may settle in several states, and this is the lowest that a search found in this cell. The orbitals with a U have less symmetry than the starting structure, and the atoms were free to follow.", "A U works against bonds between atoms of Mo or W, and favours moments in their place. In our tests the U stretched the Mo–Mo pairs of four halides 0.6 to 0.7 Å beyond their measured lengths, which r²SCAN alone missed by 0.2 to 0.3. It stretched two other crystals' by 0.2, and left several as they were. In this crystal, atoms of Mo or W have moments, and their polyhedra share edges or faces. Not all such neighbours really bond. But if these do, their moments, their couplings and the gap may be false, and a form with shorter bonds may be more stable. An oxide may also seem much more stable than it is: of 36 with such moments, the U lowered the energy above the hull in 28, and by over 100 meV per atom in 11."]}}